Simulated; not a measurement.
{"formula": "CaMgSe2", "space_group": "R-3m", "property": "infrared spectrum", "method": {"name": "r²SCAN, from the harmonic vibrations at Γ and the Born charges", "program": "dft", "known_error": "In our tests of r²SCAN on 200 measured infrared and Raman lines of 41 crystals, half of the frequencies were within 1.6% and nine in ten within 7%, soft ones worst, but no intensity was compared with a measurement."}, "notes": ["By symmetry, the optical modes are A1g + Eg, seen in Raman spectra alone; and 2A2u + 2Eu, seen in infrared spectra alone.", "Only a few kinds of bond are examined in naming a mode's motion, so it may also stretch others.", "The lines are at their harmonic, transverse frequencies. Stability away from Γ wasn't calculated. Intensities are areas, averaged over directions and for a mole of the formula as it's written. A relative one has the largest as 100, and is null where symmetry forbids the line. Brackets give the direction of the field that is absorbed. Only the main shares of the kinetic energy are given.", "The remaining notes are on the crystal's structure and ground state.", "The gap in r²SCAN is typically 20 to 30% too narrow, by our tests."], "structure": {"cell": {"a": 4.034, "c": 19.771}, "sites": [["Ca", "3a", 0, 0, 0], ["Mg", "3b", 0, 0, 0.5], ["Se", "6c", 0, 0, 0.2433]], "relaxed_in": "r²SCAN", "starting_structure": "a calculated one from the Alexandria database"}, "values": {"infrared_active_lines": 4, "strongest_line_cm-1": 183, "its_intensity_km_per_mol": 1005, "total_intensity_km_per_mol": 1522, "highest_polar_longitudinal_frequency_cm-1": 303, "lines": [{"frequency_cm-1": 116, "symmetry": "Eg", "relative_intensity": null, "raman_active": true, "kinetic_energy": "Se 100%"}, {"frequency_cm-1": 159, "symmetry": "Eu (⊥ c)", "relative_intensity": 2, "raman_active": false, "kinetic_energy": "Mg 53%, Ca 47%"}, {"frequency_cm-1": 171, "symmetry": "A1g", "relative_intensity": null, "raman_active": true, "kinetic_energy": "Se 100%"}, {"frequency_cm-1": 181, "symmetry": "A2u (∥ c)", "relative_intensity": 48, "raman_active": false, "kinetic_energy": "Ca 44%, Se 29%, Mg 27%", "motion": "stretches Ca–Se"}, {"frequency_cm-1": 183, "symmetry": "Eu (⊥ c)", "relative_intensity": 100, "raman_active": false, "kinetic_energy": "Mg 37%, Ca 35%, Se 29%", "motion": "stretches Mg–Se and Ca–Se"}, {"frequency_cm-1": 289, "symmetry": "A2u (∥ c)", "relative_intensity": 2, "raman_active": false, "kinetic_energy": "Mg 62%, Ca 38%", "motion": "stretches Mg–Se and Ca–Se"}]}, "ground_state": {"method": "r²SCAN", "program": "dft", "energy_above_hull_meV_per_atom": 27, "magnetic_order": "none"}, "notes_on_the_results": {"notes": ["The Born charges, as means over directions and each element's atoms, are 2.35 for Ca, 2.41 for Mg and −2.38 for Se."]}, "run_times": {"this_property": ["r²SCAN DFPT Γ-point phonons, permittivity and Born charges with their ground state (4 atoms, 108 k-points, further k-points of its own for the field's response): 26 s on 4 vCPUs (AMD EPYC)."]}}